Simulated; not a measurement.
{"series": "A molecule breaks one of a surface atom's bonds (the etchant: HF; the proton's relay: H₂O; the surface: Si(100)-(2×1), with one H on each dimer atom; the site: 1; the atom's end groups: F; the atom's bonds to the solid: 3; the dopant: As; the kind of bond: one to the solid)", "what_changes": "the bond", "about": "These values are gathered from the members' own records, and the series may have further members that aren't given here. A pair of members is compared in the methods that have both. The methods disagree on it if two put it in opposite orders, each by more than any stated margin, and it's otherwise too close to tell if one is within that margin. Signs are counted likewise. A percentage is null where the mean size is within the margin. Agreement between methods doesn't show that they're right.", "quantities": [{"quantity": "the adsorption energy, in eV", "methods_and_checks": ["Plane-wave PAW DFT on slabs in VASP 6.6.1, with no zero-point terms. A learned potential proposed the structures, r²SCAN+rVV10 converged them, and any other method is a single point on those. Where 17 saddles from the same search were set against experiments, mostly for small molecules on silicon and metals, r²SCAN+rVV10's energy from the gas was off by 0.38 eV on average (70% of their mean size), and too low in 16. Against seven measured activation energies of eliminations from silanes, halodisilanes and germanes in the gas, r²SCAN+rVV10 with zero-point terms was off by 0.18 eV on average (8%), and missed our mark on the changes between like reactions (0.28 eV off, or about 100% of their mean size). On those molecules ωB97M-V (7%) and CCSD(T) (5%) met our marks. The highest step of one atom's removal didn't predict the measured activation energies of eight whole etches of Si and SiO₂, and missed our mark. Three of those, all by halogens or their atoms, had a stage for which no path to a stable product was found, and the other five were off by 0.8 eV on average (about 80%). These checks, and any counts of repeated searches, are from calculations in our DFT code, another code. The quickest 26 of 28 steps that were searched afresh in both codes had the same sort of outcome, though in one a search found only a part of the path. Their r²SCAN+rVV10 barriers and other energies differed by a mean 0.018 eV (under 2%), and by at most 0.05 eV but for two reaction energies (0.13 and 0.28 eV), whose searches probably found different products. The other 2 weren't compared. RPBE has no dispersion term, so can put a state that dispersion binds, as it does a large adsorbed molecule, far too high. The methods' agreement is therefore also counted without it."], "members": [{"member": "to *Si (a back bond)", "note": "Its own record lists a doubt.", "r²SCAN+rVV10": -0.95, "HSE06-D3(BJ)": -0.84, "rev-vdW-DF2": -0.88, "RPBE": -0.28}, {"member": "to *SiH (a dimer bond)", "note": "Its own record lists a doubt.", "r²SCAN+rVV10": -0.95, "HSE06-D3(BJ)": -0.85, "rev-vdW-DF2": -0.88, "RPBE": -0.3}], "agreement": {"margin": 0.03, "all methods but RPBE": {"on_each_member's_sign": {"agree": 2, "disagree": 0}, "on_each_pair's_order": {"agree": 0, "disagree": 0, "too_close_to_tell": 1}}, "all methods": {"on_each_member's_sign": {"agree": 2, "disagree": 0}, "on_each_pair's_order": {"agree": 0, "disagree": 0, "too_close_to_tell": 1}}, "HSE06-D3(BJ) against r²SCAN+rVV10": {"on_each_member's_sign": {"agree": 2, "disagree": 0}, "on_each_pair's_order": {"agree": 0, "disagree": 0, "too_close_to_tell": 1}, "mean_difference": 0.105, "mean_absolute_difference_as_percent_of_the_mean_size": 11.1, "mean_absolute_difference_in_changes_between_members_as_percent_of_their_mean_size": null}, "rev-vdW-DF2 against r²SCAN+rVV10": {"on_each_member's_sign": {"agree": 2, "disagree": 0}, "on_each_pair's_order": {"agree": 0, "disagree": 0, "too_close_to_tell": 1}, "mean_difference": 0.07, "mean_absolute_difference_as_percent_of_the_mean_size": 7.4, "mean_absolute_difference_in_changes_between_members_as_percent_of_their_mean_size": null}, "RPBE against r²SCAN+rVV10": {"on_each_member's_sign": {"agree": 2, "disagree": 0}, "on_each_pair's_order": {"agree": 0, "disagree": 0, "too_close_to_tell": 1}, "mean_difference": 0.66, "mean_absolute_difference_as_percent_of_the_mean_size": 69.5, "mean_absolute_difference_in_changes_between_members_as_percent_of_their_mean_size": null}}}, {"quantity": "the reaction energy, in eV", "methods_and_checks": ["Plane-wave PAW DFT on slabs in VASP 6.6.1, with no zero-point terms. A learned potential proposed the structures, r²SCAN+rVV10 converged them, and any other method is a single point on those. Where 17 saddles from the same search were set against experiments, mostly for small molecules on silicon and metals, r²SCAN+rVV10's energy from the gas was off by 0.38 eV on average (70% of their mean size), and too low in 16. Against seven measured activation energies of eliminations from silanes, halodisilanes and germanes in the gas, r²SCAN+rVV10 with zero-point terms was off by 0.18 eV on average (8%), and missed our mark on the changes between like reactions (0.28 eV off, or about 100% of their mean size). On those molecules ωB97M-V (7%) and CCSD(T) (5%) met our marks. The highest step of one atom's removal didn't predict the measured activation energies of eight whole etches of Si and SiO₂, and missed our mark. Three of those, all by halogens or their atoms, had a stage for which no path to a stable product was found, and the other five were off by 0.8 eV on average (about 80%). These checks, and any counts of repeated searches, are from calculations in our DFT code, another code. The quickest 26 of 28 steps that were searched afresh in both codes had the same sort of outcome, though in one a search found only a part of the path. Their r²SCAN+rVV10 barriers and other energies differed by a mean 0.018 eV (under 2%), and by at most 0.05 eV but for two reaction energies (0.13 and 0.28 eV), whose searches probably found different products. The other 2 weren't compared. RPBE has no dispersion term, so can put a state that dispersion binds, as it does a large adsorbed molecule, far too high. The methods' agreement is therefore also counted without it."], "members": [{"member": "to *Si (a back bond)", "note": "Its own record lists a doubt. It's to the lowest product found. The path's own is -0.46 eV in r²SCAN+rVV10.", "r²SCAN+rVV10": -0.82, "HSE06-D3(BJ)": -0.6, "rev-vdW-DF2": -0.68, "RPBE": -0.3}, {"member": "to *SiH (a dimer bond)", "note": "Its own record lists a doubt.", "r²SCAN+rVV10": -1.46, "HSE06-D3(BJ)": -1.24, "rev-vdW-DF2": -1.29, "RPBE": -0.86}], "agreement": {"margin": 0.03, "all methods but RPBE": {"on_each_member's_sign": {"agree": 2, "disagree": 0}, "on_each_pair's_order": {"agree": 1, "disagree": 0}}, "all methods": {"on_each_member's_sign": {"agree": 2, "disagree": 0}, "on_each_pair's_order": {"agree": 1, "disagree": 0}}, "HSE06-D3(BJ) against r²SCAN+rVV10": {"on_each_member's_sign": {"agree": 2, "disagree": 0}, "on_each_pair's_order": {"agree": 1, "disagree": 0}, "mean_difference": 0.22, "mean_absolute_difference_as_percent_of_the_mean_size": 19.3, "mean_absolute_difference_in_changes_between_members_as_percent_of_their_mean_size": 0.0}, "rev-vdW-DF2 against r²SCAN+rVV10": {"on_each_member's_sign": {"agree": 2, "disagree": 0}, "on_each_pair's_order": {"agree": 1, "disagree": 0}, "mean_difference": 0.155, "mean_absolute_difference_as_percent_of_the_mean_size": 13.6, "mean_absolute_difference_in_changes_between_members_as_percent_of_their_mean_size": 4.7}, "RPBE against r²SCAN+rVV10": {"on_each_member's_sign": {"agree": 2, "disagree": 0}, "on_each_pair's_order": {"agree": 1, "disagree": 0}, "mean_difference": 0.56, "mean_absolute_difference_as_percent_of_the_mean_size": 49.1, "mean_absolute_difference_in_changes_between_members_as_percent_of_their_mean_size": 12.5}}}]}